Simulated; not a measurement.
{"formula": "SrAg6Ge2", "space_group": "P4/mmm", "property": "plasma frequency and Fermi velocity", "method": {"name": "r²SCAN", "program": "The DFT code and BoltzTraP2 26.3.1", "known_error": "In our tests on 28 metals, its plasma frequencies missed the measured ones by 13% in the median and were mostly too high, most of all in the magnets Fe and FeSn, at 1.7 and 2.6 times the measured."}, "notes": ["BoltzTraP2 interpolated the bands from 288 irreducible k-points. The sums over the Fermi surface are at 300 K, without spin–orbit coupling. The plasma frequency is Drude's, unscreened. All electrons are taken to have one mean free path λ, which isn't calculated. Correlations that make electrons heavier are left out."], "structure": {"cell": {"a": 4.468, "c": 8.897}, "sites": [["Sr", "1a", 0, 0, 0], ["Ag", "1b", 0, 0, 0.5], ["Ag", "1d", 0.5, 0.5, 0.5], ["Ag", "4i", 0, 0.5, 0.2989], ["Ge", "2h", 0.5, 0.5, 0.14]], "relaxed_in": "r²SCAN", "starting_structure": "a calculated one from the Alexandria database"}, "values": {"plasma_frequency_eV": 5.32, "rms_fermi_velocity_1e5_m_per_s": 8.95, "resistivity_times_mean_free_path_1e-16_ohm_m2": 16.2, "lowest_plasma_frequency_eV": 5.28, "highest_plasma_frequency_eV": 5.39, "resistivity_times_mean_free_path_along_best_axis_1e-16_ohm_m2": 15.9, "resistivity_times_mean_free_path_along_worst_axis_1e-16_ohm_m2": 16.8}, "ground_state": {"method": "r²SCAN", "program": "dft", "energy_above_hull_meV_per_atom": 29, "magnetic_order": "none"}, "notes_on_the_results": {"notes": ["The plasma frequency is 5.28 eV in the ab plane and 5.39 along c, with a root mean square of 5.32. On their own k-mesh, these sums have 0.27 states per eV and atom at the Fermi level.", "The resistivity times λ is 15.9 × 10⁻¹⁶ Ω m² in the ab plane and 16.8 along c, with a harmonic mean of 16.2."]}, "run_times": {"this_property": ["r²SCAN single point with band energies (9 atoms, 294 k-points, bands at 56 k-points): 17 s on 4 vCPUs (AMD EPYC).", "r²SCAN single point with band energies, 4 runs (9 atoms, 294 k-points): from 9 s (bands at 126 k-points) to 21 s (bands at 320 k-points) on 16 vCPUs (AMD EPYC), summing to 62 s.", "BoltzTraP2, band interpolation and Boltzmann transport, 3 runs (9 atoms, 5 bands): from 10 s (126 irreducible k-points) to 12 s (288 irreducible k-points) on 4 vCPUs (Intel Xeon), summing to 33 s.", "Together these used 20 vCPU-minutes."]}}